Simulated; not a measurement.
{"property": "capture of carriers at a defect's level", "host": "wurtzite AlN", "formula": "AlN", "space_group": "P6_3mc", "defect": "Hf on a site of Al next to Si on a site of Al", "symbol": "Hf_Al–Si_Al", "level": "(-1/-2)", "series": ["Capture at the levels of Hf_Al–Si_Al in wurtzite AlN", "Capture at the (-1/-2) level of Hf_Al in wurtzite AlN, alone and with a neighbouring defect", "Capture at the (-1/-2) level of Si_Al in wurtzite AlN, alone and with a neighbouring defect"], "method": "Every value is calculated by DFT, and not measured, in our plane-wave PAW DFT code. Each is under its method's name: the screened hybrid HSE06; DD-r²SCAN, which is r²SCAN with a share of 1/ε∞ = 0.236 of unscreened exact exchange; the middle-range hybrid HISS; or plain r²SCAN, whose gap is too narrow. The cell has 160 sites, on r²SCAN's lattice, with one mean-value k-point and smooth cutoffs centred on 480 eV (HSE06 and HISS) and 510 eV (DD-r²SCAN and r²SCAN). Each charge's start came from a search of many sites, shapes and spins in r²SCAN and HSE06, on an earlier build. HSE06 relaxed those starts. To find two states that a downhill path joins, one charge's structure is then given the other charge and relaxed. Each method relaxed both states at those spins, and followed each along the line through the minima, with closed shells kept unpolarised. Lower electronic states were searched for at both minima's structures, and not at the other points. The points take a looser SCF tolerance than the default, which moved a test's energy by under 0.2 meV. Where the carrier leaves its orbital on the defect, the difference of the two curves is extended as a straight line. Levels have Kumagai and Oba's correction (Phys. Rev. B 89, 195205), and count from that method's own band edges. The ions beyond the cell are added, as a second vibration that a point charge displaces, to the relaxation energies, Huang–Rhys factors, light, barriers and cross-sections. Cross-sections follow Alkauskas, Yan and Van de Walle (Phys. Rev. B 90, 075202), on each method's anharmonic curves. All take HSE06's electron–phonon coupling with the bands within 26 meV of the edge, uncorrected for the cell's charge, and a point charge's Sommerfeld factor at HSE06's harmonic mean mass. That analysis is by our own code. There is no spin–orbit coupling, dispersion term, vibrational entropy or narrowing of the gap by vibrations.", "lab_check": {"result": "This kind missed most of the marks that were set before it was compared with measurements. Only its levels passed. The figures are HSE06's, mostly for Si, Ge and GaN, and no gate oxide or silicon nitride was checked.", "levels": "Passed in HSE06 and DD-r²SCAN, and missed in the other two. 55 of 57 were found, and missed by 0.13 eV on average (10% of the gap), and by up to 0.67. DD-r²SCAN's missed by 0.13, HISS's by 0.18 and r²SCAN's by 0.28. Differences within a host missed by 0.14 eV, which is 90% of their mean size, though those over 0.2 eV had the right sign in 93% of pairs. The only three in oxides (Ga₂O₃ and ZnO) were all about 0.4 eV too shallow (34 to 71% of their depth). HSE06's gaps of GaN and AlN are 8% too narrow, and the other hybrids' 5 to 16% too wide. Oxides' gaps may be further off.", "relaxation_energies": "Missed. 20 were too large by 0.17 eV on average (53% of the measured mean), as an offset and not a factor, and the other hybrids' were larger still. In GaN about 0.07 eV of that comes from how the measured ones are defined. Changes within a host were good to 28%, and those over 0.1 eV had the right sign in 96% of pairs. Ten phonon energies were 37% too low, largely as they leave out the ions beyond the cell.", "light": "Missed. All 16 energies were too low, by 0.45 eV on average (17%; DD-r²SCAN's missed by 12% and HISS's by 11%) and by up to 1.3 in ZnO, though changes over 0.2 eV within a host all had the right sign. Ten widths in GaN were within 11% on average, but their order was unreliable.", "cross_sections": "Missed badly. 30 of 44 got a value. The 16 that release under three times their relaxation energy were off by a median factor of 10, and by up to 10⁵. The other 14 were off by a median factor of about 6,000, and by up to 10¹⁰ or more, nearly all too low, as were all 7 at attractive centres.", "barriers": "Missed. The cross-sections' own had a value for only 11, which missed by 0.02 eV on average, or as much as their size. Of the 16 classical barriers on the curves, 8 were under 0.1 eV, and the rest were 0.12 to 2.3 eV. So a high barrier or a small cross-section here doesn't show that the real capture is slow."}, "known_error": "A random sample, of 69 levels of 25 defects, was repeated in HSE06 in a cell about twice as large, at one k-point. In gaps over 2 eV the levels moved by 0.3% of the gap on average, the relaxation energies by 1.5% of their mean and the barriers by 5% of theirs. In narrower gaps those were 1.3%, 7% and 27%, the last mostly in a few cases. Cross-sections typically moved under twofold, but at worst by over 10⁵ (in Ge). By the later, fuller set of those repeats, about one in nine distances between the minima, and one in seven Huang–Rhys factors, moved by 10% or more. Searching 26 crossings in all coordinates changed their barriers by about 20% of their mean, and lowered 5 by over 0.1 eV. In a small cell, VASP's HSE06 repeated 172 sums of the two relaxation energies to 0.3% of their mean in the wider gaps, and to 0.5% in the narrower. In one more it ended in another electronic state, and was 55% higher. A barrier that rests on an extended curve is rough. Searching 61 defects again, with three times the random moves, found a lower state at 7 of their 183 stable charges (4%).", "definitions": "Q is the mass-weighted distance along the straight line from the higher charge's minimum (x = 0) to the lower's (x = 1). A charge's relaxation energy is its energy at the other's structure above its own minimum. Its phonon energy is from the cell's curvature along Q about that minimum, and its Huang–Rhys factor counts the phonons in its relaxation. A barrier on the curves is the least classical energy at which the two states meet, with the carrier at its band's edge. Tunnelling or a crossing off the line can make a real activation energy far lower, and a repulsive centre's field adds to it. Marcus's is (released − λ)²/4λ, for the mean relaxation energy λ, where the two are within twofold. A capture is inverted if it releases more than the final charge's relaxation energy. Light's energies are vertical ones, between the level and that band's edge. They're given where they lie in the gap and both charges keep the carrier on the defect, and don't show that it glows. A width is at half height, for a Gaussian. It takes one vibration along the line for all those in the cell, and so is narrower than they would give wherever soft and stiff ones both take part. A cross-section is for direct capture by many phonons alone, into one final structure, and is the coefficient over √(3kT/m), with the density-of-states mass. It leaves out capture through excited or hydrogen-like states, other vibrations, Auger capture and light, so a real one can be far larger. The carrier is taken to be in its band, though many oxides trap holes by themselves. A host's atom between the sites, with an empty site beside it, has sometimes just swung aside by about 1 Å, with its bonds whole. A small v is a vacancy.", "band_gap_eV": {"HSE06": 5.59, "DD-r²SCAN": 6.65, "HISS": 6.62, "r²SCAN": 4.91}, "level_above_valence_band_eV": {"HSE06": 5.39, "DD-r²SCAN": 6.01, "HISS": 6.02, "r²SCAN": 4.85}, "distance_between_the_minima_u½Å": {"HSE06": 1.19, "DD-r²SCAN": 1.18, "HISS": 1.2, "r²SCAN": 1.16}, "longest_move_of_an_atom_Å": {"HSE06": 0.07, "DD-r²SCAN": 0.07, "HISS": 0.07, "r²SCAN": 0.07}, "part_of_each_relaxation_energy_from_ions_beyond_the_cell_eV": 0.2, "states": [{"charge": -1, "net_spin_μB": 1, "structure_in_HSE06": "One Hf lies 0.40 Å from a 4-fold site of Al, with 5 N at 2.00 to 2.92 Å and 1 Si at 2.58 Å. One Si lies on a 4-fold site of Al, with 3 N at 1.85 to 1.87 Å and 1 Hf at 2.58 Å. Those two atoms are 2.58 Å apart. Of the host's other atoms, these have drawn together: Al–N from 3.08 to 1.96 Å.", "relaxation_energy_eV": {"HSE06": 0.71, "DD-r²SCAN": 0.74, "HISS": 0.76, "r²SCAN": 0.7}, "phonon_energy_meV": {"HSE06": 54, "DD-r²SCAN": 56, "HISS": 56, "r²SCAN": 55}, "Huang_Rhys_factor": {"HSE06": 11.0, "DD-r²SCAN": 11.0, "HISS": 12.0, "r²SCAN": 11.0}}, {"charge": -2, "net_spin_μB": 0, "structure_in_HSE06": "One Hf lies 0.45 Å from a 4-fold site of Al, with 5 N at 2.00 to 2.91 Å and 1 Si at 2.47 Å. One Si lies on a 4-fold site of Al, with 3 N at 1.87 to 1.93 Å and 1 Hf at 2.47 Å. One N lies between the sites, with 3 Al at 1.78 to 1.94 Å and 1 Hf at 2.00 Å. A 4-fold site of N is empty, 1.54 Å from the Hf, 1.87 Å from the Si and 1.01 Å from the N.", "relaxation_energy_eV": {"HSE06": 0.67, "DD-r²SCAN": 0.7, "HISS": 0.71, "r²SCAN": 0.65}, "phonon_energy_meV": {"HSE06": 54, "DD-r²SCAN": 56, "HISS": 56, "r²SCAN": 55}, "Huang_Rhys_factor": {"HSE06": 10.0, "DD-r²SCAN": 11.0, "HISS": 11.0, "r²SCAN": 10.0}}], "electron_capture": {"reaction": "Hf_Al–Si_Al(-1) + e⁻ → Hf_Al–Si_Al(-2)", "centre": "repulsive", "energy_released_eV": {"HSE06": 0.2, "DD-r²SCAN": 0.63, "HISS": 0.6, "r²SCAN": 0.06}, "barrier_on_the_curves_eV": {"HSE06": 0.08, "DD-r²SCAN": 0.0, "HISS": 0.0}, "Marcus's_barrier_eV": {"HSE06": 0.09, "DD-r²SCAN": 0.0, "HISS": 0.01, "r²SCAN": 0.14}, "absorbed_light_that_frees_the_carrier_eV": {"HSE06": 0.91, "DD-r²SCAN": 1.37, "HISS": 1.36, "r²SCAN": 0.75}, "doubts_on_the_cross_section": "With the coupling at Hf_Al–Si_Al(-1) instead, HSE06 gives 1.3e-20 cm².", "direct_multiphonon_cross_section_at_300_K_cm²": {"HSE06": 1.6e-22, "DD-r²SCAN": 2.7e-21, "HISS": 2.5e-21, "r²SCAN": 1.5e-23}, "its_range_among_the_hybrids_in_decades": 1.2, "in_HSE06": {"coupling_eV_per_u½Å": 0.0005, "coupling_taken_at": "Hf_Al–Si_Al(-2)", "Sommerfeld_factor_at_300_K": 0.0077, "coefficient_at_300_K_cm³_per_s": 3.5e-15, "cross_section_cm²": {"150 K": 2.8e-23, "450 K": 4.2e-22}, "its_activation_energy_near_300_K_eV": 0.06}}, "hole_capture": {"reaction": "Hf_Al–Si_Al(-2) + h⁺ → Hf_Al–Si_Al(-1)", "centre": "attractive", "energy_released_eV": {"HSE06": 5.39, "DD-r²SCAN": 6.01, "HISS": 6.02, "r²SCAN": 4.85}, "barrier_on_the_curves_eV": {"HSE06": "over 2.5", "DD-r²SCAN": "over 2.5", "HISS": "over 2.5", "r²SCAN": "over 2.5"}, "Marcus's_barrier_eV": {"HSE06": "over 2.5", "DD-r²SCAN": "over 2.5", "HISS": "over 2.5", "r²SCAN": "over 2.5"}, "emitted_light_eV": {"HSE06": 4.68, "DD-r²SCAN": 5.27, "HISS": 5.26, "r²SCAN": 4.15}, "its_width_at_0_K_eV": {"HSE06": 0.53, "DD-r²SCAN": 0.55, "HISS": 0.55, "r²SCAN": 0.53}, "doubts_on_the_cross_section": "In HSE06 the capture releases over three times its relaxation energy, where one vibration gives far too little, and other routes usually take over. The coupling along the line is very weak, as it is where symmetry forbids it, so other vibrations, or a band just past the edge, may carry the capture. An attractive centre often captures much faster through its hydrogen-like states.", "direct_multiphonon_cross_section_at_300_K_cm²": {"HSE06": "under 1e-24", "DD-r²SCAN": "under 1e-24", "HISS": "under 1e-24", "r²SCAN": "under 1e-24"}, "in_HSE06": {"coupling_eV_per_u½Å": 0.0038, "coupling_taken_at": "Hf_Al–Si_Al(-1)", "Sommerfeld_factor_at_300_K": 32.0}}, "agreement_between_methods": {"the_level_lies": {"in the gap's upper half": "HSE06, DD-r²SCAN, HISS and r²SCAN"}, "the_lower_barrier_on_the_curves_is": {"the electron's": "HSE06, DD-r²SCAN, HISS and r²SCAN"}, "the_electron's_capture_is": {"not inverted": "HSE06, DD-r²SCAN, HISS and r²SCAN"}, "the_hole's_capture_is": {"inverted": "HSE06, DD-r²SCAN, HISS and r²SCAN"}, "range_of_λ_among_the_hybrids_as_percent_of_its_mean": 7}, "atoms_in_HSE06": {"orbital_that_takes_the_carrier": "By Löwdin's projections at x = 0.5 and one k-point, which can make like atoms differ, it has 44% on Hf1 (mostly d) and 13% on Si1 (mostly p), and 2% on the half of the atoms that is furthest from the defect.", "bonds_and_near_distances_that_change_most_Å_from_-1_to_-2": ["Hf1–Si1 2.578 → 2.470", "N7–Hf1 2.306 → 2.387", "N2–Si1 1.871 → 1.933", "N3–Si1 1.873 → 1.932", "Al3–N8 1.915 → 1.961", "Al2–N9 1.917 → 1.962"], "columns": "atom | place at x = 0, in Å from the defect's middle | move to x = 1, in Å | moments at x = 0 and 1, in μB | Bader charges likewise", "nearest_atoms": ["Hf1 | 0.60 -0.35 1.09 | -0.02 0.01 -0.05 | 0.37 0.00 | 2.07 1.88", "Si1 | -0.60 0.35 -1.09 | 0.03 -0.02 0.04 | 0.13 0.00 | 1.56 1.17", "N1 | 0.88 -0.51 -1.82 | 0.03 -0.02 -0.03 | 0.04 0.00 | -2.48 -2.50", "N2 | -2.20 -0.40 -1.71 | -0.03 0.02 -0.03 | 0.02 0.00 | -2.47 -2.47", "N3 | -0.75 2.11 -1.71 | -0.03 0.01 -0.03 | 0.02 0.00 | -2.47 -2.47", "N4 | -1.03 0.60 1.75 | 0.00 0.00 0.01 | 0.01 0.00 | -2.29 -2.30", "N5 | 2.50 0.51 0.76 | 0.03 0.00 0.02 | 0.03 0.00 | -2.36 -2.38", "N6 | 0.81 -2.42 0.75 | 0.02 -0.03 0.02 | 0.03 0.00 | -2.36 -2.38", "N7 | 0.83 -0.48 3.38 | 0.00 0.00 0.03 | 0.01 0.00 | -2.37 -2.39", "Al1 | 2.40 0.46 -1.13 | -0.04 0.01 0.03 | 0.04 0.00 | 2.48 2.47", "Al2 | 0.79 3.04 -1.04 | -0.02 -0.06 0.03 | 0.03 0.00 | 2.48 2.47", "Al3 | -2.23 -2.20 -1.04 | 0.04 0.05 0.02 | 0.03 0.00 | 2.48 2.47", "N8 | -3.81 -3.11 -1.65 | 0.01 0.01 0.01 | 0.00 0.00 | -2.48 -2.48", "N9 | 0.79 4.86 -1.64 | 0.00 -0.02 0.01 | 0.00 0.00 | -2.48 -2.48"]}, "curves_in_HSE06": {"columns": "x | Q in u½Å | the cell's energy in eV above its own minimum, of Hf_Al–Si_Al(-1) | of Hf_Al–Si_Al(-2). Brackets mark a point that the curve leaves out, as one charge's electrons are changing their state there or before it, and a dash one that wasn't obtained.", "points": ["-2.36 | -2.81 | 2.584 | –", "-1.71 | -2.04 | 1.391 | (2.932)", "-1.11 | -1.32 | 0.594 | 1.923", "-0.53 | -0.63 | 0.137 | 1.057", "0.00 | 0.00 | 0.000 | 0.466", "0.25 | 0.30 | 0.031 | 0.266", "0.50 | 0.60 | 0.125 | 0.119", "0.75 | 0.89 | 0.284 | 0.030", "1.00 | 1.19 | 0.507 | 0.000", "1.54 | 1.83 | 1.213 | 0.145", "2.09 | 2.49 | 2.261 | 0.607", "2.65 | 3.15 | 3.649 | 1.407", "3.22 | 3.84 | 5.447 | 2.607"]}, "host_crystal": {"primitive_cell_Å": ["3.1071 0.0000 0.0000", "-1.5536 2.6908 0.0000", "0.0000 0.0000 4.9789"], "supercell_matrix": [[-4, 0, 0], [1, -2, 2], [2, 5, 0]], "nearest_image_Å": 12.4, "means_over_directions_in_r²SCAN": {"optical_permittivity": 4.24, "static_permittivity": 8.23, "mean_longitudinal_optical_phonon_meV": 113}, "masses_of_one_band_and_valley_in_HSE06": {"electron": {"density_of_states": 0.3, "harmonic_mean": 0.3}, "hole": {"density_of_states": 1.6, "harmonic_mean": 0.64}}}, "run_times": ["HSE06 relaxation and search for lower electronic states in our DFT code, 3 runs (160 atoms): 20 to 32 s each on one H100.", "HSE06 in our DFT code: both charges' relaxations, the points of both curves, and the searches for lower electronic states (160 atoms): 182 s on one H100.", "HSE06 relaxation of the perfect supercell, and band edges in the primitive cell, in our DFT code (160 atoms): 16 s on one H200.", "HSE06 electron–phonon couplings with the band edges in our DFT code (160 atoms): 98 s on one H100.", "DD-r²SCAN in our DFT code: both charges' relaxations, the points of both curves, and the searches for lower electronic states (160 atoms): 198 s on one H100.", "DD-r²SCAN relaxation of the perfect supercell, and band edges in the primitive cell, in our DFT code (160 atoms): 17 s on one H200.", "HISS in our DFT code: both charges' relaxations, the points of both curves, and the searches for lower electronic states (160 atoms): 191 s on one H100.", "HISS relaxation of the perfect supercell, and band edges in the primitive cell, in our DFT code (160 atoms): 34 s on one H200.", "r²SCAN in our DFT code: both charges' relaxations, the points of both curves, and the searches for lower electronic states (160 atoms): 627 s on 32 vCPUs (AMD EPYC 9755).", "r²SCAN relaxation of the perfect supercell, and band edges in the primitive cell, in our DFT code (160 atoms): 12 s on one H200."]}